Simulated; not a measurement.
{"formula": "Li8Mn2Pa2O11", "space_group": "P1", "property": "Bader charges", "method": {"name": "r²SCAN+U (U = 1.7 eV on Mn), with Bader's analysis of the density", "program": "our DFT code", "known_error": "In our tests on over 100 crystals, our DFT code's and VASP's mean charges of an element differed by 0.01 e in the median, and by about 0.3 e at most, in perchlorates, where our DFT code's match a calculation with all the electrons."}, "notes": ["Sites are numbered by element in the order of the structure's list, and are given only where an element's atoms differ by 0.05 e or more.", "A Bader charge is not an oxidation state: in a salt it's usually smaller, and in an alloy it also counts how the atoms share the space.", "Our own script averages the atoms' charges, and gives any maximum of the density on a bond between two like atoms of a non-metal or metalloid to those atoms.", "The values leave out spin–orbit coupling.", "The remaining notes are on the crystal's structure and ground state.", "Few compounds of Pa have been made, so a missing competing phase is likelier than usual.", "In our tests on oxides of divalent Mn or Ni, the gap in r²SCAN with a U was mostly too narrow, by up to 1.8 eV.", "r²SCAN+U can choose the wrong magnetic order, or give one to a crystal that really has none."], "structure": {"cell": {"a": 5.168, "b": 5.59, "c": 9.254, "alpha": 94.81, "beta": 104.02, "gamma": 97.01}, "sites": [["Li", "1a", 0, 0, 0], ["Li", "1a", -0.0286, 0.4544, 0.5284], ["Li", "1a", 0.4223, 0.6643, 0.4683], ["Li", "1a", 0.4808, 0.8353, 0.046], ["Li", "1a", 0.4813, 0.2487, 0.9118], ["Li", "1a", 0.4943, 0.1492, 0.2744], ["Li", "1a", 0.4879, 0.6653, 0.7848], ["Li", "1a", 0.5166, 0.2915, 0.5939], ["Mn", "1a", -0.0171, 0.4914, 0.8334], ["Mn", "1a", 0.0092, 0.0309, 0.3265], ["Pa", "1a", 0.0055, 0.504, 0.1722], ["Pa", "1a", 0.9715, 0.974, 0.6577], ["O", "1a", 0.0892, 0.7693, 0.4668], ["O", "1a", 0.2059, 0.3531, 0.0284], ["O", "1a", 0.2227, 0.8511, 0.8544], ["O", "1a", 0.2232, 0.3369, 0.698], ["O", "1a", 0.2425, 0.8495, 0.1901], ["O", "1a", 0.2642, 0.3555, 0.3544], ["O", "1a", 0.7089, 0.6242, 0.6374], ["O", "1a", 0.7478, 0.1316, 0.467], ["O", "1a", 0.7337, 0.133, 0.7834], ["O", "1a", 0.7359, 0.6156, 0.9822], ["O", "1a", 0.7551, 0.1463, 0.1417]], "relaxed_in": "r²SCAN+U (U = 1.7 eV on Mn)", "starting_structure": "a calculated one from the Open Quantum Materials Database"}, "values": {"mean_charges_e": {"Li": 0.9, "Mn": 1.45, "Pa": 2.81, "O": -1.43}, "charges_of_unlike_sites_e": {"Mn1": 1.48, "Mn2": 1.43, "Pa1": 2.78, "Pa2": 2.84, "O1": -1.44, "O2": -1.35, "O3": -1.45, "O4": -1.47, "O5": -1.41, "O6": -1.42, "O7": -1.49, "O8": -1.44, "O9": -1.39, "O10": -1.42, "O11": -1.43}, "mean_basin_volumes_Å3": {"Li": 3.2, "Mn": 10.4, "Pa": 16.9, "O": 16.0}}, "ground_state": {"method": "r²SCAN+U", "program": "our DFT code", "energy_above_hull_meV_per_atom": 68, "magnetic_order": "ferrimagnetic"}, "run_times": {"this_property": ["Our DFT code, r²SCAN+U single point with Bader charges (23 atoms, 160 k-points, spin-polarised): 2.1 min on 16 vCPUs (Intel Xeon)."]}}